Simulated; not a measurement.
{"formula": "Na2CdZn2O4", "space_group": "C2/m", "property": "spin–orbit splittings at the band edges", "method": {"name": "r²SCAN with spin–orbit coupling", "program": "dft", "known_error": "In our tests on 11 semiconductors with no atom heavier than tellurium, r²SCAN's split-off energies were typically 5% under the measured ones (in Carrier and Wei, arXiv:cond-mat/0403409), while its gaps are usually too narrow, and its spin splittings have had only one test against measurement (Sakano et al., arXiv:1205.3005)."}, "notes": ["The bands, and so the gap, were made self-consistent with spin–orbit coupling, with no atom moved.", "The crystal has an inversion, which with time reversal keeps every level twofold, so no band's spins are split.", "Coordinates of k are in the reciprocal axes of the conventional cell.", "The remaining notes are on the crystal's structure and ground state.", "The gap of an oxide of Zn, Cd, In or tetravalent Sn in r²SCAN is often half the real one."], "structure": {"cell": {"a": 10.965, "b": 3.289, "c": 8.233, "beta": 125.98}, "sites": [["Na", "4i", 0.1865, 0, 0.8024], ["Cd", "2a", 0, 0, 0], ["Zn", "4i", 0.3673, 0, 0.6334], ["O", "4i", 0.2369, 0, 0.3401], ["O", "4i", 0.432, 0, 0.129]], "relaxed_in": "r²SCAN", "starting_structure": "a calculated one from the Alexandria database"}, "values": {"r²SCAN_gap_without_the_coupling_eV": 1.44, "r²SCAN_gap_with_the_coupling_eV": 1.44, "valence_top_at": "zone-boundary point k = (1, 0, −0.5)", "conduction_bottom_at": "Γ", "valence_spin_splitting_meV": 0, "valence_spin_splitting_coefficient_α_eV_Å": 0, "conduction_spin_splitting_meV": 0, "conduction_spin_splitting_coefficient_α_eV_Å": 0}, "ground_state": {"method": "r²SCAN", "program": "dft", "energy_above_hull_meV_per_atom": 24, "magnetic_order": "none"}, "notes_on_the_results": {"notes": ["Without the coupling, neither edge is a threefold level that lies clear of the other bands, so no split-off energy is given."]}, "run_times": {"this_property": ["r²SCAN+SOC single point with band energies (9 atoms, 81 k-points, with a search for the band edges over many further k-points): 8 s on 16 vCPUs (Intel Xeon)."]}}